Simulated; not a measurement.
{"formula": "MoOCl2", "space_group": "C2/m", "property": "relaxed structure and ground state", "method": {"name": "PBE+D3", "program": "dft", "in_general": "The crystal is relaxed with density functional theory in a plane-wave PAW code, using PBE+D3, with spin. That is PBE, a GGA functional, with the D3(BJ) correction for dispersion forces. DFT starts from a learned potential's guess (PET-MAD or PET-OMat) where that lies near the starting structure, and from the starting structure too where the guess goes far. A few collinear magnetic orders are tried wherever a moment survives, and the relaxation keeps the starting symmetry unless such an order lowers it. All this is at 0 K, for perfectly ordered crystals, without zero-point energy, spin–orbit coupling or a Hubbard U."}, "values": {"volume_Å3_per_atom": 19.06, "density_g_per_cm3": 3.98, "formation_energy_eV_per_atom": -1.392, "band_gap_eV": 0.0, "magnetic_order": "none"}, "structure": {"cell": {"a": 12.909, "b": 3.769, "c": 6.507, "beta": 105.53}, "sites": [["Mo", "4i", -0.0003, 0, 0.2123], ["O", "4i", 0.4996, 0, 0.2186], ["Cl", "4i", 0.1315, 0, 0.5691], ["Cl", "4i", 0.1563, 0, 0.0843]], "relaxed_in": "PBE+D3", "starting_structure": "a calculated one from the Open Quantum Materials Database", "before_relaxation": {"space_group": "C2/m", "cell": {"a": 13.663, "b": 3.795, "c": 6.541, "beta": 105.26}, "sites": [["Mo", "4i", 0, 0, 0.2125], ["O", "4i", 0.4999, 0, 0.2186], ["Cl", "4i", 0.1245, 0, 0.5682], ["Cl", "4i", 0.1484, 0, 0.0819]]}}, "notes_on_the_results": {"notes": ["Relaxed MoOCl₂: space group C2/m, 8 atoms in the primitive cell, 19.06 Å³ per atom, 3.98 g/cm³", "Neighbours: Mo has 2 O at 1.88 Å (177° apart), 4 Cl at 2.38 to 2.49 Å and 1 Mo at 2.76 Å [MoO₂Cl₄ octahedron, angles 82 to 109°]. O has 2 Mo at 1.88 Å (177° apart). Cl1 has 2 Mo at 2.48 and 2.49 Å (98° apart). Cl2 has 2 Mo at 2.38 and 2.39 Å (71° apart).", "The strongest bonds, judged by their lengths, form layers, and the shortest contact between those is Cl–Cl at 3.47 Å.", "Formation energy: −1.392 eV per atom, from bcc Mo (space group Im-3m), O₂ molecules and Cl₂ molecules.", "Magnetism: no moments.", "This is the lowest state found from seven collinear starts. On the structure relaxed from parallel spins, rougher runs with fewer k-points give the states these energies in meV per Mo: parallel, −1.5; no moments, 0. With each relaxed and with the full k-points, the lowest of them loses its moments.", "Band gap (PBE+D3): none, so it is a metal. The density of states at the Fermi level, averaged over about 0.1 eV, is 0.42 per eV per atom."]}, "run_times": {"this_calculation": ["The learned potential PET-MAD, first guess at the structure, which DFT may not use (8 atoms): 11 s on 4 vCPUs (AMD EPYC).", "PBE+D3 single point, 9 runs: from 5 s (8 atoms, 135 k-points, light settings) to 53 s (8 atoms, 135 k-points, spin-polarised, light settings) on 4 vCPUs (Intel Xeon), summing to 2.7 min.", "PBE+D3 single point, 3 runs (spin-polarised, light settings): from 7 s (16 atoms, 64 k-points) to 37 s (8 atoms, 135 k-points) on 16 vCPUs (AMD EPYC), summing to 53 s.", "PBE+D3 relaxation, 5 runs (8 atoms): from 19 s (600 k-points, 6 steps) to 1.7 min (600 k-points, spin-polarised, 6 steps) on 16 vCPUs, summing to 5.3 min.", "PBE+D3 single point with band energies (8 atoms, 288 k-points, bands at 424 k-points): 6 s on 16 vCPUs (AMD EPYC).", "s-dftd3, D3 dispersion energies at several volumes (8 atoms): 2 s on 4 vCPUs (AMD EPYC).", "Together these used 1.9 vCPU-hours."]}}